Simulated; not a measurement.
{"subject": "Diffusion of one Co adatom on Ir(110)", "series": ["Adatoms on Ir(110), in which the adatom changes", "Co adatoms on metals' fcc (110) faces, in which the substrate's metal changes"], "substrate": "The cell has Ir₈₄ and one adatom, in 10.83 × 11.49 Å at 90°, and is 23.6 Å high. It was cut from the fcc crystal (a = 3.830 Å in PBEsol), with close-packed rows along x, and its lowest 36 atoms are held. The clean slab was relaxed in each semilocal method, also from one random shake, which found nothing lower by over 0.02 eV. No other reconstruction was tried, whatever the real face does.", "method": {"PBEsol": "Plane-wave PAW in the DFT code, with a cutoff of 420 eV (the middle of a smooth one), 3 × 3 k-points centred on Γ, Gaussian smearing of 0.15 eV extrapolated to zero, and a dipole correction. Spin is collinear, with a free moment. Each site and saddle is converged to 0.03 eV/Å on DFT's own forces, and each saddle's DFT curvature along its path is negative or nearly zero, unless a doubt says otherwise. Forces had an SCF tolerance of 1e-6 eV an atom, which is looser than the default. Each energy had the default, and the program's search for lower electronic states. In a magnetic slab that search keeps the order of the slab's moments.", "r²SCAN+rVV10": "Converged in the same way at its own lattice constant (+0.1%), with a cutoff of 570 eV. Its points began at PBEsol's, and it had no search of its own for other sites or paths.", "RPBE": "Converged in the same way at its own lattice constant (+1.5%), with a cutoff of 420 eV. Its points began at PBEsol's, and it had no search of its own for other sites or paths.", "search": "The learned potential PET-OMat-S v1.0.0, corrected to this case's 28 PBEsol points, proposed the structures. From 9 unlike places it found 1 site and traced 2 paths between sites, and 2 exchanges with one surface atom, of which DFT followed the lowest if it came within about 0.6 eV of the hops. Every energy here is DFT's, but which sites a saddle joins, and the stability of each point in other directions, rest on that corrected potential.", "left_out": "The energies have no zero-point or thermal part, and no spin–orbit coupling. The cell is neutral, and the surface has no defects but those named."}, "known_errors": ["Against 87 measured barriers on flat faces, mostly of metals, r²SCAN+rVV10's median error is 26% (0.08 eV), more often too high than too low, which misses our mark of 20%. Between cases that share an adatom or a substrate and differ by over 0.1 eV, it has the right order in 169 of 186 pairs, with a mean error of 47% of the mean difference. The measurements have errors too, and those of different laboratories sometimes differ severalfold. On the 67 that all three have, the median errors are 25% in r²SCAN+rVV10, 26% in PBEsol and 19% in RPBE.", "Against 26 measured adsorption energies of metal atoms, nearly all on metals, r²SCAN+rVV10's median error is 26% (0.53 eV; always guessing the measured median gives 15%), and it binds too strongly in 21. That misses our mark of 10%.", "A harder search from other starts, begun on another potential, was made for 24 random cases of this sort. It changed none of 31 barriers by over 0.03 eV, and 2 more had a value in only one of the searches. Rearranged structures are only met by chance, and it met one over 0.1 eV below the usual search's lowest in 1 of those cases. In one its lowest site was 1.6 eV (20%) higher.", "In 15 random cases on flat metals, two more layers with a finer k-mesh and more vacuum changed barriers by a mean of 0.01 eV (2% of their mean size) and at most 0.03 eV, and adsorption energies by a mean of 0.04 eV (1% or less of their mean size) and at most 0.14 eV. In 1 case the larger cell gave no barrier. In one more the two cells' lowest sites were unlike structures, 2.8 eV apart.", "In 11 random cases on flat metals, a wider cell changed barriers by a mean of 0.01 eV (3% of their mean size) and at most 0.07 eV, and adsorption energies by a mean of 0.04 eV (1% of their mean size) and at most 0.11 eV. In one more the two cells' lowest sites were unlike structures, 1.1 eV apart."], "meanings": "An adsorption energy is from the clean slab and the free atom, and is negative where the atom binds. A barrier for hopping is the highest saddle on the lowest route that was found from the adatom's lowest site to a copy of it, less that site's energy. A structure counts as rearranged, and not as a site, if an atom of the slab has left its place, or if the adatom lies over 2 Å below where it would touch the slab from above (by covalent radii). In an exchange the adatom takes a surface atom's place, and that atom becomes the adatom. Its barrier also counts from the lowest site.", "doubts": ["Some of these results are doubtful; see the notes after them."], "energies_eV": {"barrier for hopping, in the easiest direction": {"PBEsol": 0.67, "r²SCAN+rVV10": 0.66, "RPBE": 0.56}, "barrier for hopping, in any other direction": {"PBEsol": 1.399, "r²SCAN+rVV10": 1.392, "RPBE": 1.137}, "barrier for exchange with a surface atom": {"PBEsol": 1.232, "r²SCAN+rVV10": 1.158, "RPBE": 1.082}, "adsorption energy": {"PBEsol": -5.591, "r²SCAN+rVV10": -5.01, "RPBE": -4.232}}, "agreement_between_methods": ["The barrier for hopping spans 0.110 eV among these 3 methods, or 17% of their mean size.", "The adsorption energy spans 1.359 eV among these 3 methods, or 27% of their mean size.", "Of the easiest hop and exchange, the easiest hop is lower in PBEsol, r²SCAN+rVV10 and RPBE.", "They agree on the sign of each energy that more than one of them gives."], "rates_per_second": {"about": "At 25, 100, 250 and 400 °C, for crossing one copy of that saddle from the site that its barrier counts from, by transition-state theory with no tunnelling or recrossing. Every method takes PBEsol's prefactors, which treat the adatom alone, on a held slab, as a quantum harmonic oscillator. The prefactors haven't been checked against measurements, and an error of 0.1 eV in a barrier changes a rate 49-fold at 25 °C and 5.6-fold at 400 °C.", "hopping, in the easiest direction": {"prefactor": "2.1e12, 2.1e12, 2.1e12, 2.1e12 (from vibrations of 2.8, 4.2 and 7.2 THz at the site, and 5.9 and 6.9 THz across the saddle)", "PBEsol": "9.8e0, 1.9e3, 7.3e5, 2.0e7", "r²SCAN+rVV10": "1.4e1, 2.5e3, 9.1e5, 2.4e7", "RPBE": "7.1e2, 5.7e4, 8.4e6, 1.3e8", "fastest_over_slowest": "72, 31, 11, 6.7"}, "hopping, in any other direction": {"prefactor": "2.1e12, 2.1e12, 2.2e12, 2.2e12 (from vibrations of 2.8, 4.2 and 7.2 THz at the site, and 5.3 and 7.4 THz across the saddle)", "PBEsol": "4.8e-12, 2.7e-7, 7.2e-2, 7.2e1", "r²SCAN+rVV10": "6.3e-12, 3.4e-7, 8.4e-2, 8.2e1", "RPBE": "1.3e-7, 9.5e-4, 2.4e1, 6.6e3", "fastest_over_slowest": "2.7e4, 3.5e3, 3.3e2, 92"}, "exchange with a surface atom": {"prefactor": "2.1e12, 2.1e12, 2.1e12, 2.1e12 (assumed to be that for hopping in the easiest direction, so these rates may be tenfold off or more)", "PBEsol": "3.1e-9, 4.8e-5, 2.8e0, 1.2e3", "r²SCAN+rVV10": "5.5e-8, 4.8e-4, 1.5e1, 4.4e3", "RPBE": "1.1e-6, 5.1e-3, 7.8e1, 1.6e4", "fastest_over_slowest": "3.4e2, 1.1e2, 28, 13"}}, "routes_in_PBEsol": {"barrier for hopping, in the easiest direction": "The route runs along the close-packed rows. On the corrected potential the route has 1 move, of 2.7 Å, and advances by (2.7, 0.0) Å.", "barrier for hopping, in any other direction": "The route runs across the close-packed rows. On the corrected potential the route has 1 move, of 3.8 Å, and advances by (0.0, 3.8) Å.", "barrier for exchange with a surface atom": "On the corrected potential the Ir atom that is pushed out ends 4.8 Å from where the adatom was, across the close-packed rows."}, "sites_and_saddles_in_PBEsol": {"lowest site": {"place": "a hollow of the trough", "nearest_neighbours_A": "1 Ir at 2.41, 2 Ir at 2.55, 2 Ir at 2.56", "height_over_the_clean_slab's_outermost_atom_A": 1.14, "most_displaced_atom_of_the_slab": "Ir, by 0.10 Å", "adatom's_Bader_charge_e": 0.34, "adatom's_Hirshfeld_moment_muB": 1.87, "cell's_moment_muB": 2.4, "change_in_the_work_function_eV": -0.1, "atoms_around_the_adatom_A": "Co 0.00 0.00 0.00; Ir -0.01 0.00 -2.41; Ir 1.34 1.87 -1.10; Ir 1.34 -1.87 -1.10; Ir -1.36 1.87 -1.10; Ir -1.36 -1.87 -1.10; Ir 2.72 0.00 -2.34; Ir -2.74 0.00 -2.34"}, "saddle of the hop in the easiest direction": {"energy_over_the_lowest_site_eV": 0.67, "place": "a long bridge, in the trough", "nearest_neighbours_A": "2 Ir at 2.33, 2 Ir at 2.64", "height_over_the_clean_slab's_outermost_atom_A": 1.15, "most_displaced_atom_of_the_slab": "Ir, by 0.12 Å", "adatom's_Bader_charge_e": 0.39, "adatom's_Hirshfeld_moment_muB": 2.02, "cell's_moment_muB": 2.52, "change_in_the_work_function_eV": -0.18, "adatom's_rough_share_of_the_motion_along_the_path": 0.97, "atoms_around_the_adatom_A": "Co 0.00 0.00 0.00; Ir 0.00 -2.03 -1.15; Ir 0.00 2.03 -1.15; Ir 1.35 0.00 -2.27; Ir -1.35 0.00 -2.27; Ir 2.72 1.94 -1.13; Ir 2.72 -1.94 -1.13; Ir -2.72 1.94 -1.13; Ir -2.72 -1.94 -1.14"}, "saddle of the hop in another direction": {"energy_over_the_lowest_site_eV": 1.399, "place": "a short bridge, on a row", "nearest_neighbours_A": "2 Ir at 2.27", "height_over_the_clean_slab's_outermost_atom_A": 1.8, "most_displaced_atom_of_the_slab": "Ir, by 0.10 Å", "adatom's_Bader_charge_e": 0.29, "adatom's_Hirshfeld_moment_muB": 1.96, "cell's_moment_muB": 2.57, "change_in_the_work_function_eV": -0.37, "adatom's_rough_share_of_the_motion_along_the_path": 0.99, "atoms_around_the_adatom_A": "Co 0.00 0.00 0.00; Ir -1.44 0.00 -1.75; Ir 1.44 0.00 -1.75; Ir 0.00 -1.90 -2.98; Ir 0.00 1.90 -2.98; Ir 1.35 -3.83 -1.80; Ir -1.35 -3.83 -1.80; Ir 1.35 3.83 -1.80; Ir -1.35 3.83 -1.80; Ir -4.07 0.00 -1.81; Ir 4.07 0.00 -1.81; Ir 2.71 -1.92 -2.97; Ir -2.71 -1.92 -2.97; Ir -2.71 1.92 -2.97; Ir 2.71 1.92 -2.97"}, "saddle of the exchange": {"energy_over_the_lowest_site_eV": 1.232, "nearest_neighbours_A": "1 Ir at 2.33, 1 Ir at 2.38, 1 Ir at 2.54, 1 Ir at 2.63", "height_over_the_clean_slab's_outermost_atom_A": 0.54, "most_displaced_atom_of_the_slab": "Ir, by 1.61 Å, with its neighbours 1 Co at 2.33, 1 Ir at 2.45, 1 Ir at 2.59, 1 Ir at 2.69, 1 Ir at 2.78 Å", "adatom's_Bader_charge_e": 0.39, "adatom's_Hirshfeld_moment_muB": 1.82, "cell's_moment_muB": 2.4, "change_in_the_work_function_eV": -0.01, "adatom's_rough_share_of_the_motion_along_the_path": 0.57, "atoms_around_the_adatom_A": "Co 0.00 0.00 0.00; Ir -0.79 -2.17 0.30; Ir 1.14 1.03 -1.82; Ir -1.60 0.97 -1.71; Ir 2.44 -0.84 -0.53; Ir -0.25 2.87 -0.54; Ir -2.94 -0.98 -0.51; Ir -0.26 -0.90 -3.14; Ir 1.06 -2.77 -1.69; Ir -1.66 -2.85 -1.88; Ir 2.46 2.92 -0.54; Ir 2.44 -0.90 -3.15; Ir -2.96 2.92 -0.54"}, "end of the exchange": {"nearest_neighbours_A": "2 Ir at 2.55, 2 Ir at 2.59, 1 Ir at 2.61, 1 Ir at 2.68, 1 Ir at 2.71, 1 Ir at 2.73", "height_over_the_clean_slab's_outermost_atom_A": -0.05, "most_displaced_atom_of_the_slab": "Ir, by 2.69 Å, with its neighbours 1 Ir at 2.51, 1 Ir at 2.52, 1 Ir at 2.56, 1 Ir at 2.67, 1 Co at 2.68 Å", "place": "in the place of the atom that it pushed out", "adatom's_Bader_charge_e": 0.42, "adatom's_Hirshfeld_moment_muB": 1.7, "cell's_moment_muB": 2.24, "change_in_the_work_function_eV": -0.09, "atoms_around_the_adatom_A": "Co 0.00 0.00 0.00; Ir -0.01 0.06 -2.55; Ir 1.36 -1.83 -1.14; Ir -1.35 -1.84 -1.22; Ir 1.32 1.94 -1.10; Ir -1.36 1.93 -1.10; Ir -1.47 -1.83 1.29; Ir 2.71 0.06 0.04; Ir -2.73 0.01 0.10; Ir 0.00 -3.70 0.09; Ir 2.69 0.06 -2.56; Ir -2.72 0.07 -2.57; Ir -0.02 3.88 0.04"}}, "clean_surface": {"work_function_eV": {"PBEsol": 5.07, "r²SCAN+rVV10": 5.05, "RPBE": 4.83}, "top_layer's_d_band_centre_from_the_Fermi_level_eV": {"PBEsol": {"Ir": -2.09}}, "largest_Hirshfeld_moment_of_an_atom_muB": {"PBEsol": 0.0, "r²SCAN+rVV10": 0.41, "RPBE": 0.0}}, "free_atom": {"moment_muB": {"PBEsol": 3.0, "r²SCAN+rVV10": 3.0, "RPBE": 3.0}}, "notes_on_the_results": {"doubts": ["For the saddle of the hop in another direction and clean slab, the program warned in r²SCAN+rVV10 that it couldn't confirm the electronic state as the lowest.", "The clean slab is magnetic in r²SCAN+rVV10 (up to 0.41 μB on an atom), but not in PBEsol and RPBE. That magnetism may be an error of the functional, which its values then carry."]}, "run_times": ["r²SCAN+rVV10 relaxation of a bulk metal in the DFT code (1 atoms): 12 s on 8 vCPUs (AMD EPYC).", "r²SCAN+rVV10 relaxation of a clean slab (84 atoms): 2,723 s on 16 vCPUs (AMD EPYC).", "PBEsol relaxation of a bulk metal in the DFT code (1 atoms): 8 s on 8 vCPUs (AMD EPYC).", "PBEsol relaxation of a clean slab, 2 runs (84 atoms): 101 to 340 s each on 16 vCPUs (AMD EPYC).", "search for sites and paths on the learned potential PET-OMat-S v1.0.0 (85 atoms): 165 s on 8 vCPUs (AMD EPYC).", "PBEsol single points that steer the search in the DFT code, 4 runs (85 atoms): 15 to 22 s each on one H100.", "search for sites and paths on the learned potential PET-OMat-S v1.0.0, corrected to the DFT points so far, 2 runs (85 atoms): 139 to 196 s each on 8 vCPUs (Intel Xeon).", "PBEsol points that settle a minimum, and its search for lower states, in the DFT code, 2 runs (85 atoms): 36 to 70 s each on one H100.", "PBEsol points that settle a saddle, and its search for lower states, in the DFT code, 3 runs (85 atoms): 40 to 46 s each on one H100.", "PBEsol single point of a clean slab, with the search for lower states, in the DFT code (84 atoms): 331 s on 16 vCPUs (AMD EPYC).", "PBEsol states of a free atom in the DFT code (1 atoms): 26 s on 8 vCPUs (AMD EPYC).", "PBEsol single points for the adatom's vibrations in the DFT code, 3 runs (85 atoms): 32 to 43 s each on one H100.", "r²SCAN+rVV10 single point of a clean slab, with the search for lower states, in the DFT code (84 atoms): 2,561 s on 16 vCPUs (AMD EPYC).", "r²SCAN+rVV10 states of a free atom in the DFT code (1 atoms): 275 s on 8 vCPUs (AMD EPYC).", "r²SCAN+rVV10 points that settle a minimum, and its search for lower states, in the DFT code (85 atoms): 104 s on one H100.", "r²SCAN+rVV10 points that settle a saddle, and its search for lower states, in the DFT code, 3 runs (85 atoms): 110 to 467 s each on one H100.", "RPBE relaxation of a bulk metal in the DFT code (1 atoms): 9 s on 8 vCPUs (AMD EPYC).", "RPBE relaxation of a clean slab, 2 runs (84 atoms): 121 to 388 s each on 16 vCPUs (AMD EPYC).", "RPBE single point of a clean slab, with the search for lower states, in the DFT code (84 atoms): 353 s on 16 vCPUs (AMD EPYC).", "RPBE states of a free atom in the DFT code (1 atoms): 30 s on 8 vCPUs (AMD EPYC).", "RPBE points that settle a minimum, and its search for lower states, in the DFT code (85 atoms): 77 s on one H100.", "RPBE points that settle a saddle, and its search for lower states, in the DFT code, 3 runs (85 atoms): 43 to 74 s each on one H100."]}